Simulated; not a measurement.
{"fragment": "C", "formula": "C", "covered_by": "CO*, 6 in the cell, or 5.7 a nm²", "face": "δ-Ni₂Si(100)", "about": "Part of a network of reactions for the thermal atomic layer deposition of Ni2Si on itself. The slab was cut from the crystal at rev-vdW-DF2's lattice (a = 5.016, b = 3.715, c = 7.040 Å), and is 6.9 Å thick, with its lowest 44% of atoms held and Ni outermost. In rev-vdW-DF2 it had the lowest surface energy, by only 1 to 3%, of 57 endings of 9 low-index faces that aren't polar, each in its smallest cell, at chemical potentials midway between those of the film's equilibria with its two neighbouring solids. In rev-vdW-DF2's tests of this slab with Cl, CO and an adatom, a finer k-mesh than the energies' moved an energy of adsorption by up to 0.007 eV (0.5%), a wider cell (where the site was the same) by 0.009 eV (0.7%), and more held layers by 0.07 eV (5.0%), where the percentages are of those energies' mean size. The film is taken to be this form of the crystal, though it may grow in another, or be amorphous.", "method": "Plane-wave PAW DFT in our DFT code. rev-vdW-DF2 made the structures and vibrations, from starts that learned potentials proposed, and r²SCAN+rVV10, optB88-vdW and RPBE are single points on those structures. optB88-vdW is close kin to rev-vdW-DF2, so their agreement shows little. RPBE has no dispersion, so it binds large fragments too weakly, to the slab and to each other. A star marks what is adsorbed. Energies are electronic, with no zero-point energy unless they say so. PET-MAD ran with D3 dispersion. The slab is Ni48Si24, with its lowest 32 atoms held, in a cell of 1.05 nm² by 22.5 Å, with a dipole correction. Its k-mesh is 2×2 shifted for structures and 3×3 for energies, which are extrapolated from a Gaussian smearing of 0.2 eV. Each energy had a search for lower electronic states. rev-vdW-DF2's also tested for a magnet, and the other methods have spin only where it found one. In a bond or a structure the slab's atoms are marked (s) and the layer's (l), and z is from the slab's highest atom under the layer alone. Atoms count as bonded within 1.22 times the sum of their covalent radii plus 0.1 Å, and hollows of different stacking aren't told apart. Wavenumbers are with the slab held still, so by the reduced mass the stretch of a bond to one of its atoms is too low, by up to about half where that atom is much the lighter. The layer is held still too, so the stretch of a heavy atom's bond to one of its light atoms can be several times too low. The layer's copies are spectators, and whatever the equation names is added to them. Every structure has that same count, which stay whole on the slab but are arranged anew, and its energy is taken against the layer alone, as its own search arranged it, which needn't be the lowest way. What is added can squeeze the spectators into the rest of a small cell, which can cost more than on a wide face at this coverage. Only a metal atom that is added, bare or in a complex, may bond to spectators, and not if one of its ligands is their like. Any other bond to one counts as another species, and so as another step. Whether such a layer would form, or last at a process's temperature, isn't tested here.", "the_layer_alone_in_rev-vdW-DF2": {"copies_by_their_bonds": {"C to 1 Ni": 6}}, "known_errors": ["Against 9 binding energies of H, O and small molecules on Ru, Rh and Ir, derived from measurements, the mean absolute error was 0.33 eV (29% of the mean size) in rev-vdW-DF2, 0.49 (43%) in r²SCAN+rVV10, 0.33 (29%) in optB88-vdW and 0.29 (25%) in RPBE. In rev-vdW-DF2, all of them were too strong. RPBE's error is mostly that of NH₃ and two alkanes, which it binds too weakly or not at all. In rev-vdW-DF2, 7 differences between them of over 0.2 eV (0.61 on average) were 25% off, and 100% had the right sign. So rev-vdW-DF2 missed our pass mark (0.2 eV and 25%, with differences under 50% off and 85% right in sign). Trends between faces are barely tested. No measured case had a halogen, a precursor or a large ligand, or was on Mo or a compound.", "That check is of clean faces. Among spectators only two values were checked, water's binding among O on Ru and CO's barrier to burning among O on Rh (with 0.44 of a layer, against the measured 0.5), and the mean absolute error was 0.18 eV (20% of the mean size) in rev-vdW-DF2, 0.33 (37%) in r²SCAN+rVV10, 0.18 (21%) in optB88-vdW and 0.27 (30%) in RPBE. These are too few for a pass.", "A lower arrangement may exist. A fragment that is no step's reactant has seldom had such a start.", "Of 161 random states and tops on covered faces, a search twice as long from another seed found one lower by over 0.1 eV for 29 (18%), by 1.12 eV at most, and only a higher one for 25. It found one for 1 of the 2 that had none.", "In 14 random cases with no spin in the narrower cells, VASP's r²SCAN+rVV10 gave the saddles' heights over their two ends within 0.008 eV of this program's on average (1.0% of their mean size), and 0.04 eV at worst."], "search": "The learned potential PET-MAD relaxed 64 starts, and then 32 changes to the lowest. Some were set aside, as it bonded to a spectator (4 starts); a spectator rose out of contact with the slab (4 starts). Another learned potential relaxed the lowest again. DFT relaxed 4 of the proposed structures.", "reaction": "CH4(g) → C* + 2 H2(g)", "its_energy_eV": {"covered": {"rev-vdW-DF2": 2.95, "r²SCAN+rVV10": 3.07, "optB88-vdW": 2.97, "RPBE": 3.35, "range": "0.40 eV, 13% of their mean size (0.12 eV without RPBE)", "signs": "agree"}, "clean": {"rev-vdW-DF2": 2.48, "r²SCAN+rVV10": 2.55, "optB88-vdW": 2.58, "RPBE": 2.81}}, "rise_from_the_clean_face_eV": {"rev-vdW-DF2": 0.46, "r²SCAN+rVV10": 0.52, "optB88-vdW": 0.39, "RPBE": 0.54, "range": "0.15 eV, 31% of their mean size (0.13 eV without RPBE)", "signs": "agree"}, "in_rev-vdW-DF2": {"bonded": "C to 3 Ni and 1 Si", "bonded_on_the_clean_face": "C to 3 Ni and 1 Si", "bonds_to_the_slab_Å": {"C1–Ni(s)": [1.81, 1.82, 1.93], "C1–Si(s)": [1.9]}, "bader_charge_e": -1.14, "work_function_eV": {"the_layer_alone": 5.7, "with_it": 5.63}, "wavenumbers_cm-1": "392 504 719", "to_the_nearest_spectators_Å": ["C1–C(l) 4.14", "C1–C(l) 4.14", "C1–C(l) 4.81"], "structure_Å": "C1 0.00 0.00 -0.32; Ni(s) 0.63 0.66 -2.01; Si(s) -1.30 -1.37 -0.50; Ni(s) 1.13 -1.37 -0.69; Ni(s) -1.43 1.05 -0.69; C(l) -3.48 -0.79 1.79; C(l) -0.62 -3.51 1.79; C(l) 4.02 1.62 1.78"}, "run_times": ["a search for a fragment's layers with the learned potential PET-MAD (112 atoms): 4,357 s on 16 vCPUs (AMD EPYC).", "anneals by molecular dynamics, and relaxations with a learned potential, and not DFT (84 atoms): 110 s on one shared H100.", "relaxations with a learned potential, and not DFT, 2 runs (84 to 85 atoms): 2 s each on one shared H100.", "rev-vdW-DF2 relaxation of a slab in our DFT code, 9 runs (84 to 85 atoms): 111 to 389 s each on 16 vCPUs (AMD EPYC, Intel Xeon).", "rev-vdW-DF2 single point on a slab in our DFT code, with a search for lower electronic states, 3 runs (84 to 85 atoms): 34 to 785 s each on 16 vCPUs (AMD EPYC, Intel Xeon).", "a search for a fragment's poses with the learned potential PET-MAD (73 atoms): 56 s on 16 vCPUs (AMD EPYC).", "a search for a fragment's poses among spectators with the learned potential PET-MAD (85 atoms): 372 s on 16 vCPUs (Intel Xeon).", "r²SCAN+rVV10 single point on a slab in our DFT code, with a search for lower electronic states, 2 runs (84 to 85 atoms): 173 to 208 s each on 16 vCPUs (AMD EPYC).", "optB88-vdW single point on a slab in our DFT code, with a search for lower electronic states, 2 runs (84 to 85 atoms): 45 to 62 s each on 16 vCPUs (AMD EPYC).", "RPBE single point on a slab in our DFT code, with a search for lower electronic states, 2 runs (84 to 85 atoms): 42 to 136 s each on 16 vCPUs (AMD EPYC, Intel Xeon).", "rev-vdW-DF2 force constants of an adsorbate by finite differences in our DFT code (85 atoms): 143 s on 16 vCPUs (AMD EPYC)."]}